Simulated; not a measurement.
{"series": "recombinative desorption, as the reaction changes (crystal: Si; face: (001)-2×1; cover of the other sites: none; site: the two atoms of one dimer; site's atoms: Si and Sn)", "what_changes": "the reaction", "about": "These values are gathered from the members' own records, and the series may have further members that aren't given here. A pair of members is compared in the methods that have both. The methods disagree on it if two put it in opposite orders, each by more than any stated margin, and it's otherwise too close to tell if one is within that margin. Signs are counted likewise. A percentage is null where the mean size is within the margin. Agreement between methods doesn't show that they're right.", "quantities": [{"quantity": "the barrier from the lowest earlier minimum on the surface to the saddle, in eV", "methods_and_checks": ["Plane-wave PAW DFT on slabs in the DFT code, with no zero-point terms. A learned potential proposed the structures, r²SCAN+rVV10 converged them, and any other method is a single point on those. This sort of step missed our check against measurements. Against 6 measured barriers to the desorption of H₂ from Si, Ge and diamond, and of HCl and HBr from Ge, with zero-point terms added and the lowest of our mechanisms for each, r²SCAN+rVV10 was off by 0.33 eV on average (15% of their mean size), and too high in 4. On the same structures the error was 0.34 eV (15%) in HSE06-D3(BJ), 0.43 eV (19%) in rev-vdW-DF2, 0.49 eV (21%) in RPBE. Of 8 differences over 0.3 eV between those cases, r²SCAN+rVV10 had the right sign in 8, and was off by 0.63 eV (39%) on average. Most of the references rest on desorption peaks with an assumed prefactor, and are uncertain by about 15%. The largest misses, on diamond, are each for one mechanism. RPBE has no dispersion term, so can put a state that dispersion binds, as it does a large adsorbed molecule, far too high. The methods' agreement is therefore also counted without it."], "members": [{"member": "Cl* + H* → HCl(g), at the two atoms of one dimer (Si–Cl and Sn–H)", "r²SCAN+rVV10": 1.83, "HSE06-D3(BJ)": 1.87, "rev-vdW-DF2": 1.61, "RPBE": 1.65}, {"member": "H* + H* → H₂(g), at the two atoms of one dimer (Si–H and Sn–H)", "note": "Its own record lists a doubt.", "r²SCAN+rVV10": 1.59, "HSE06-D3(BJ)": 1.59, "rev-vdW-DF2": 1.38, "RPBE": 1.39}], "agreement": {"margin": 0.03, "all methods but RPBE": {"on_each_member's_sign": {"agree": 2, "disagree": 0}, "on_each_pair's_order": {"agree": 1, "disagree": 0}}, "all methods": {"on_each_member's_sign": {"agree": 2, "disagree": 0}, "on_each_pair's_order": {"agree": 1, "disagree": 0}}, "HSE06-D3(BJ) against r²SCAN+rVV10": {"on_each_member's_sign": {"agree": 2, "disagree": 0}, "on_each_pair's_order": {"agree": 1, "disagree": 0}, "mean_difference": 0.02, "mean_absolute_difference_as_percent_of_the_mean_size": 1.2, "mean_absolute_difference_in_changes_between_members_as_percent_of_their_mean_size": 16.7}, "rev-vdW-DF2 against r²SCAN+rVV10": {"on_each_member's_sign": {"agree": 2, "disagree": 0}, "on_each_pair's_order": {"agree": 1, "disagree": 0}, "mean_difference": -0.215, "mean_absolute_difference_as_percent_of_the_mean_size": 12.6, "mean_absolute_difference_in_changes_between_members_as_percent_of_their_mean_size": 4.2}, "RPBE against r²SCAN+rVV10": {"on_each_member's_sign": {"agree": 2, "disagree": 0}, "on_each_pair's_order": {"agree": 1, "disagree": 0}, "mean_difference": -0.19, "mean_absolute_difference_as_percent_of_the_mean_size": 11.1, "mean_absolute_difference_in_changes_between_members_as_percent_of_their_mean_size": 8.3}}}, {"quantity": "the largest rise on the whole way from the reactants to the products, any desorption included, in eV", "methods_and_checks": ["Plane-wave PAW DFT on slabs in the DFT code, with no zero-point terms. A learned potential proposed the structures, r²SCAN+rVV10 converged them, and any other method is a single point on those. This sort of step missed our check against measurements. Against 6 measured barriers to the desorption of H₂ from Si, Ge and diamond, and of HCl and HBr from Ge, with zero-point terms added and the lowest of our mechanisms for each, r²SCAN+rVV10 was off by 0.33 eV on average (15% of their mean size), and too high in 4. On the same structures the error was 0.34 eV (15%) in HSE06-D3(BJ), 0.43 eV (19%) in rev-vdW-DF2, 0.49 eV (21%) in RPBE. Of 8 differences over 0.3 eV between those cases, r²SCAN+rVV10 had the right sign in 8, and was off by 0.63 eV (39%) on average. Most of the references rest on desorption peaks with an assumed prefactor, and are uncertain by about 15%. The largest misses, on diamond, are each for one mechanism. RPBE has no dispersion term, so can put a state that dispersion binds, as it does a large adsorbed molecule, far too high. The methods' agreement is therefore also counted without it."], "members": [{"member": "Cl* + H* → HCl(g), at the two atoms of one dimer (Si–Cl and Sn–H)", "r²SCAN+rVV10": 2.1, "HSE06-D3(BJ)": 2.04, "rev-vdW-DF2": 1.79, "RPBE": 1.65}, {"member": "H* + H* → H₂(g), at the two atoms of one dimer (Si–H and Sn–H)", "note": "Its own record lists a doubt.", "r²SCAN+rVV10": 1.59, "HSE06-D3(BJ)": 1.59, "rev-vdW-DF2": 1.38, "RPBE": 1.39}], "agreement": {"margin": 0.03, "all methods but RPBE": {"on_each_member's_sign": {"agree": 2, "disagree": 0}, "on_each_pair's_order": {"agree": 1, "disagree": 0}}, "all methods": {"on_each_member's_sign": {"agree": 2, "disagree": 0}, "on_each_pair's_order": {"agree": 1, "disagree": 0}}, "HSE06-D3(BJ) against r²SCAN+rVV10": {"on_each_member's_sign": {"agree": 2, "disagree": 0}, "on_each_pair's_order": {"agree": 1, "disagree": 0}, "mean_difference": -0.03, "mean_absolute_difference_as_percent_of_the_mean_size": 1.6, "mean_absolute_difference_in_changes_between_members_as_percent_of_their_mean_size": 11.8}, "rev-vdW-DF2 against r²SCAN+rVV10": {"on_each_member's_sign": {"agree": 2, "disagree": 0}, "on_each_pair's_order": {"agree": 1, "disagree": 0}, "mean_difference": -0.26, "mean_absolute_difference_as_percent_of_the_mean_size": 14.1, "mean_absolute_difference_in_changes_between_members_as_percent_of_their_mean_size": 19.6}, "RPBE against r²SCAN+rVV10": {"on_each_member's_sign": {"agree": 2, "disagree": 0}, "on_each_pair's_order": {"agree": 1, "disagree": 0}, "mean_difference": -0.325, "mean_absolute_difference_as_percent_of_the_mean_size": 17.6, "mean_absolute_difference_in_changes_between_members_as_percent_of_their_mean_size": 49.0}}}, {"quantity": "the reaction energy, in eV", "methods_and_checks": ["Plane-wave PAW DFT on slabs in the DFT code, with no zero-point terms. A learned potential proposed the structures, r²SCAN+rVV10 converged them, and any other method is a single point on those. This sort of step missed our check against measurements. Against 6 measured barriers to the desorption of H₂ from Si, Ge and diamond, and of HCl and HBr from Ge, with zero-point terms added and the lowest of our mechanisms for each, r²SCAN+rVV10 was off by 0.33 eV on average (15% of their mean size), and too high in 4. On the same structures the error was 0.34 eV (15%) in HSE06-D3(BJ), 0.43 eV (19%) in rev-vdW-DF2, 0.49 eV (21%) in RPBE. Of 8 differences over 0.3 eV between those cases, r²SCAN+rVV10 had the right sign in 8, and was off by 0.63 eV (39%) on average. Most of the references rest on desorption peaks with an assumed prefactor, and are uncertain by about 15%. The largest misses, on diamond, are each for one mechanism. RPBE has no dispersion term, so can put a state that dispersion binds, as it does a large adsorbed molecule, far too high. The methods' agreement is therefore also counted without it."], "members": [{"member": "Cl* + H* → HCl(g), at the two atoms of one dimer (Si–Cl and Sn–H)", "r²SCAN+rVV10": 2.1, "HSE06-D3(BJ)": 2.04, "rev-vdW-DF2": 1.79, "RPBE": 1.44}, {"member": "H* + H* → H₂(g), at the two atoms of one dimer (Si–H and Sn–H)", "note": "Its own record lists a doubt.", "r²SCAN+rVV10": 1.28, "HSE06-D3(BJ)": 1.25, "rev-vdW-DF2": 0.96, "RPBE": 0.82}], "agreement": {"margin": 0.03, "all methods but RPBE": {"on_each_member's_sign": {"agree": 2, "disagree": 0}, "on_each_pair's_order": {"agree": 1, "disagree": 0}}, "all methods": {"on_each_member's_sign": {"agree": 2, "disagree": 0}, "on_each_pair's_order": {"agree": 1, "disagree": 0}}, "HSE06-D3(BJ) against r²SCAN+rVV10": {"on_each_member's_sign": {"agree": 2, "disagree": 0}, "on_each_pair's_order": {"agree": 1, "disagree": 0}, "mean_difference": -0.045, "mean_absolute_difference_as_percent_of_the_mean_size": 2.7, "mean_absolute_difference_in_changes_between_members_as_percent_of_their_mean_size": 3.7}, "rev-vdW-DF2 against r²SCAN+rVV10": {"on_each_member's_sign": {"agree": 2, "disagree": 0}, "on_each_pair's_order": {"agree": 1, "disagree": 0}, "mean_difference": -0.315, "mean_absolute_difference_as_percent_of_the_mean_size": 18.6, "mean_absolute_difference_in_changes_between_members_as_percent_of_their_mean_size": 1.2}, "RPBE against r²SCAN+rVV10": {"on_each_member's_sign": {"agree": 2, "disagree": 0}, "on_each_pair's_order": {"agree": 1, "disagree": 0}, "mean_difference": -0.56, "mean_absolute_difference_as_percent_of_the_mean_size": 33.1, "mean_absolute_difference_in_changes_between_members_as_percent_of_their_mean_size": 24.4}}}]}